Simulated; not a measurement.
{"film": "amorphous In–Ga–Zn oxide (In:Ga:Zn = 5:1:3)", "defect": "one H in an oxygen vacancy", "method": "Plane-wave PAW DFT in VASP 6.6.1, with the potentials In_d, Ga_d_GW, Zn, O and H, at 450 eV, in a periodic amorphous cell of about 72 metal atoms, made self-consistent at the one k-point (¼, ¼, ¼). Each run begins with a rough one in PBEsol, which in a charged cell gives a BRMIX warning, as it starts from neutral atoms. Every run is a single point at a structure that r²SCAN relaxed in our DFT code, in a cell that a learned potential had quenched. A defect's structure is a minimum from a search about one site. It needn't be the lowest there, nor its charge the stable one. The cell has one defect for about 100 O, and a uniform background cancels any charge. Its O are matched to the perfect film's by the least movement, which also names any vacant site, and a distance from the defect is from the nearest of that site and its H. r²SCAN and LAK are meta-GGAs, and HSE06 is a screened hybrid. A quadrupole coupling, as NMR sees it, is C_Q = eQV_zz/h, where V_zz is the largest principal value in size of the electric field gradient at the nucleus, with the atoms at rest and no spin. η is that tensor's asymmetry, from 0 to 1, and near 1 the sign of C_Q means little. Q is 2.85783 for ²H, −25.58 for ¹⁷O, 772 for ¹¹⁵In, 107 for ⁷¹Ga and 122 for ⁶⁷Zn, in mb (Pyykkö, Mol. Phys. 116, 1328, 2018), the last good to 8%. The cores are frozen, so their polarisation is left out. The atoms described are any H, any hydroxyl's O, the nearest metal to any H on metal and, where electrons are trapped, the nearby metal or pair of metals whose spheres gain most s electrons in r²SCAN. Beside an H, those must also match the metals that hold the electrons in our DFT code. If that leaves no O or no metal, the most changed one is added, which is that within 4 Å whose 1s level the defect moves most, up or down. In, Ga and Zn count as bonded to O within 2.65, 2.35 and 2.5 Å, and to H within 2.45, 2.2 and 2.25, and H to O within 1.3.", "film's_making": "The film is modelled by 6 cubic, periodic and stoichiometric cells of 168 atoms, with no surface and no hydrogen of their own. A learned potential cooled each from a melt, at 10 K/ps from 1,900 to 700 K, at no pressure. 2 more of this film's cells were dropped for beginning to crystallise. r²SCAN relaxed the cells to zero pressure, though a cube keeps a shear stress of about 1 GPa, and aged them: it put a vacancy (neutral, and +2) or a proton at each O, or a hydride beside each metal atom, relaxed, undid that and relaxed again, and kept any form that was over 0.04 eV lower with no O–O or metal–metal bond. A wider search can still find lower ones. A sputtered or ALD film isn't made so, and its structure may differ.", "known_errors": "Against PySCF's r²SCAN with all electrons in 11 small molecules, the gradients at In, Ga and Zn were on average 10 to 12% too small with the usual potentials, and 2 to 4% with semicore ones, which free the next s and p shells. With either they were about 4% too small at O, and 3% too large at H. In four cells of amorphous InGaZnO₄, semicore potentials raised In's by 10%, Ga's by 9% and Zn's by 4%. No value here is corrected for that. In five defects' cells with the usual potentials, a cutoff of 600 eV or four k-points moved an element's in r²SCAN by under 1% on average. No larger cell was tried, and no second code has repeated a film.", "lab_check": "Against seven measured couplings of Zn, Ga and O in crystalline oxides and hydroxides, r²SCAN's median miss was 20%, which misses our bar of 15%, LAK's 20% and HSE06's 18%. r²SCAN's were 20 to 26% too small at three Ga, 43% at the one Zn, and up to 17% too large at three O. With semicore potentials, which we tried afterwards, its median miss was 18%. We found none at In or H, or in a film.", "series": "Quadrupole couplings: single H atoms in oxygen vacancies in amorphous In–Ga–Zn oxide (In:Ga:Zn = 5:1:3)", "cell": {"name": "cell 6, site 122", "atoms_with_no_defect": "In40 Ga8 Zn24 O96", "side_Å": 12.89, "film's_density_g/cm³": 6.31}, "charge": "+1", "hydrogen_is": "H on metal", "metals_about_the_vacant_site_in_the_perfect_film": "In2Zn2", "atoms_within_4_Å_of_the_defect_or_described_below,_by_their_numbers_in_this_cell,_xyz_in_Å": "the vacant site: -0.28 0.14 0.17; H 167: 0.00 0.00 0.00; Zn 52: 0.98 -0.44 1.26; In 16: 0.44 1.20 -1.57; In 6: -1.57 -1.32 -0.80; O 128: -1.26 2.43 -0.83; O 159: -1.49 0.22 -2.30; O 77: -3.03 0.09 0.17; O 126: 2.72 -0.56 0.31; Zn 53: -2.40 1.27 1.71; O 116: 0.22 -2.39 -1.61; O 76: -1.17 -2.58 0.83; O 131: 1.40 1.09 2.43; O 88: 2.07 2.25 -0.64; O 120: -1.72 0.02 3.01; O 151: 2.15 0.10 -2.47; In 31: 2.39 -1.92 -1.26; O 125: 0.91 -1.66 2.72; Zn 60: 2.84 1.40 1.03; Zn 62: -3.02 1.57 -1.40; In 23: -1.18 -1.97 2.88; O 102: -1.42 2.95 2.20; Zn 68: 0.34 -3.85 -0.23; In 25: 0.70 3.06 2.64; Zn 66: -1.57 3.90 0.46", "nuclei": [{"nucleus": "²H of atom 167", "is": "an H on metal", "neighbours_(and_how_many_O_each_metal_has)": "Zn at 1.66 Å (3 O), In at 2.03 Å (5 O), In at 2.20 Å (5 O); nearest O at 2.76 and 2.79 Å", "C_Q_MHz": {"r²SCAN": 0.051, "LAK": 0.052, "HSE06": 0.052}, "η": {"r²SCAN": 0.66, "LAK": 0.67, "HSE06": 0.66}}, {"nucleus": "¹⁷O of atom 77", "is": "the most changed O within 4 Å", "neighbours_(and_how_many_O_each_metal_has)": "Ga at 1.92 Å (4 O), Zn at 2.04 Å (4 O), Zn at 2.16 Å (5 O), In at 2.25 Å (5 O)", "from_the_defect_Å": 2.76, "in_the_perfect_film": "Ga at 1.88 Å (4 O), Zn at 2.06 Å (4 O), Zn at 2.12 Å (5 O), In at 2.25 Å (6 O)", "moved_from_there_Å": 0.09, "in_the_perfect_film_in_r²SCAN": {"C_Q_MHz": -2.71, "η": 0.52}, "C_Q_MHz": {"r²SCAN": 2.63, "LAK": 2.52, "HSE06": 2.74}, "η": {"r²SCAN": 0.46, "LAK": 0.49, "HSE06": 0.44}}, {"nucleus": "⁶⁷Zn of atom 52", "is": "the nearest metal to an H on metal", "neighbours": "O at 1.90, 1.97 and 1.99 Å; H at 1.66 Å; nearest metal Zn at 2.63 Å", "from_the_defect_Å": 1.66, "in_the_perfect_film": "O at 1.90, 1.90, 1.97 and 2.01 Å; nearest metal Zn at 2.63 Å", "moved_from_there_Å": 0.14, "in_the_perfect_film_in_r²SCAN": {"C_Q_MHz": -19.6, "η": 0.66}, "C_Q_MHz": {"r²SCAN": -16.4, "LAK": -16.7, "HSE06": -17.2}, "η": {"r²SCAN": 0.26, "LAK": 0.24, "HSE06": 0.24}}], "other_atoms_within_4_Å": {"columns": "the atom (and its neighbours), its distance from the defect in Å, C_Q in MHz in the perfect film in r²SCAN, the same here in r²SCAN, LAK and HSE06, and η here in r²SCAN", "rows": ["In 16 (5 O and 1 H, was 6 O) 2.03 -198 106 104 112 0.72", "In 6 (5 O and 1 H, was 6 O) 2.18 168 -198 -197 -207 0.94", "O 128 (InGaZn2) 2.69 -1.95 1.84 1.84 1.92 0.85", "O 159 (In4Zn) 2.76 3.17 3.86 3.71 4.02 0.24", "O 126 (In2Zn2) 2.79 3.60 4.02 3.70 4.25 0.19", "Zn 53 (4 O) 2.86 18.3 21.0 21.5 21.3 0.36", "O 116 (In3Zn) 2.89 -2.33 -2.12 -2.02 -2.27 0.11", "O 76 (In3Zn) 2.94 -2.70 2.71 2.55 2.82 0.84", "O 131 (InZn3) 2.97 3.79 3.47 3.25 3.64 0.46", "O 88 (In3Zn) 3.12 -1.33 -1.61 -1.45 -1.77 0.47", "O 120 (In2Zn) 3.19 4.57 5.21 4.83 5.45 0.51", "O 151 (In3Zn) 3.28 2.97 3.07 2.87 3.20 0.37", "In 31 (6 O) 3.32 -241 -247 -247 -260 0.61", "O 125 (InZn3) 3.32 0.76 -0.68 -0.65 0.71 0.77", "Zn 60 (5 O) 3.33 -11.3 10.7 11.1 10.7 0.93", "Zn 62 (5 O) 3.47 14.9 -15.4 -15.8 -15.8 0.89", "In 23 (5 O) 3.55 -148 -158 -157 -167 0.79", "O 102 (In2Zn2) 3.65 2.63 2.02 1.97 2.16 0.89", "Zn 68 (5 O) 3.87 16.5 17.5 17.9 17.9 0.83", "In 25 (6 O) 3.95 -127 -137 -136 -145 0.76", "Zn 66 (5 O) 3.99 -12.1 -15.7 -15.9 -16.1 0.56"]}, "run_times": ["r²SCAN ground state, with core levels and field gradients, in VASP, 2 runs (168 atoms): 766 to 837 s each on 16 vCPUs (AMD EPYC, Intel Xeon).", "LAK ground state, with core levels and field gradients, in VASP (168 atoms): 716 s on 16 vCPUs (Intel Xeon).", "HSE06 ground state, with core levels and field gradients, in VASP (168 atoms): 2,502 s on 16 vCPUs (AMD EPYC)."]}